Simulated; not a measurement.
{"formula": "In3AlF6", "space_group": "Immm", "property": "Bader charges", "method": {"name": "r²SCAN, with Bader's analysis of the density", "program": "our DFT code", "known_error": "In our tests on over 100 crystals, our DFT code's and VASP's mean charges of an element differed by 0.01 e in the median, and by about 0.3 e at most, in perchlorates, where our DFT code's match a calculation with all the electrons."}, "notes": ["A Bader charge is not an oxidation state: in a salt it's usually smaller, and in an alloy it also counts how the atoms share the space.", "Our own script averages the atoms' charges, and gives any maximum of the density on a bond between two like atoms of a non-metal or metalloid to those atoms.", "The remaining notes are on the crystal's structure and ground state.", "The gap of a halide in r²SCAN is typically 25 to 35% too narrow, by our tests."], "values": {"mean_charges_e": {"In": 0.92, "Al": 2.63, "F": -0.9}, "mean_basin_volumes_Å3": {"In": 29.0, "Al": 3.0, "F": 14.7}}, "structure": {"cell": {"a": 5.547, "b": 7.156, "c": 8.97}, "sites": [["In", "2a", 0, 0, 0], ["In", "4j", 0.5, 0, 0.2901], ["Al", "2c", 0.5, 0.5, 0], ["F", "4i", 0, 0, 0.2998], ["F", "8n", 0.2572, 0.3279, 0]], "relaxed_in": "r²SCAN", "starting_structure": "a calculated one, made by putting other elements into a structure from the Materials Project or the Crystallography Open Database and relaxing it with the learned potential PET-OMat"}, "ground_state": {"method": "r²SCAN", "program": "our DFT code", "energy_above_hull_meV_per_atom": 86, "magnetic_order": "none"}, "run_times": {"this_property": ["Our DFT code, r²SCAN single point with Bader charges (10 atoms, 256 k-points): 23 s on 4 vCPUs (Intel Xeon)."]}}